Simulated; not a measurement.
{"material": "amorphous In₆₆Zn₁₈W₁₆ oxide", "family": "amorphous oxide semiconductors", "design": {"base": "In", "second": "Zn", "second_percent": 18, "third": "W", "third_percent": 16, "fourth": null, "fourth_percent": 0}, "nominal_atomic_percent": {"In": 24.91, "O": 62.26, "W": 6.04, "Zn": 6.79}, "method": "One cell of this glass, which learned potentials quenched from the melt and DFT then relaxed. One cell's values scatter about the glass's. Springs kept the hot anions from pairing. So fast a quench leaves more disorder than a real glass has, and the composition may really crystallise or unmix. VASP then calculated the cells in r²SCAN+rVV10 at one k-point, without spin. A cell counts as relaxed if no force is over 0.15 eV/Å. A learned potential proposes how the ions follow a strain or a field, and directions in which it slides are pinned. That can leave one cell's modulus a fifth too high. The moduli are Voigt's averages, an upper bound. Neighbours are counted within 1.32 times the cation's usual distance to its three nearest anions, and their means are over the cations. The mean bond length averages each kind of bond's median. The formation energy is from the elements' crystals and molecules, whose runs had their own cutoff and k-meshes, with no correction. The electrons' responses are plain r²SCAN's. The spectrum is of independent electrons on a finer mesh, with the empty bands raised by HSE06's shift. Tauc's line is fitted where α is 30,000 to 200,000 per cm, and no gap is given where it ends well below the cells' lowest transitions. The index is at 633 nm, from ε∞ in a finite field, with that spectrum's dispersion.", "check_against_measurements": {"summary": "Against measurements on dense films and bulk glasses of oxides and oxynitrides, this method's mean error, and its root-mean-square error in a change, were: density 1% low and 5% (45 cases); Young's modulus 18% low and 21% (29 cases); index 1% high and 3% (34 cases); dielectric constant κ 3% low and 37% (76 cases); Tauc gap 13% low and 23% (31 cases, and 1 with no value). Over amorphous materials of all sorts, they were 1% high and 2% for 50 bond lengths, and 1% high and 13% for 53 coordination numbers. No formation energy or thermal conductivity was compared.", "properties": {"density": {"bar": "met", "least_change_taken_as_resolved": "12%"}, "Young's modulus": {"bar": "missed, with an error in a change of 21% (23% among films), against a bar of 11% and 64% for predicting no change", "least_change_taken_as_resolved": "26%"}, "refractive index": {"bar": "missed, with an error in a change of 4.1% among films, against a bar of 3.5% and 19% for predicting no change", "least_change_taken_as_resolved": "7%"}, "dielectric constant κ": {"bar": "missed, with an error in a change of 37% (45% among films), against a bar of 15% and 90% for predicting no change", "least_change_taken_as_resolved": "57%"}, "mean bond length": {"bar": "missed, with an error in a change of 2.7% among films, against a bar of 2% and 22% for predicting no change", "least_change_taken_as_resolved": "4%"}, "mean coordination number": {"bar": "missed, with an error in a change of 13% (15% among films), against a bar of 10% and 69% for predicting no change", "least_change_taken_as_resolved": "17%"}}}, "atoms_in_the_cell": {"In": 24, "O": 60, "W": 6, "Zn": 6}, "density_g_per_cm3": 6.848, "youngs_modulus_gpa": 91.849, "mean_coordination": 5.389, "mean_bond_length_angstrom": 2.083, "formation_energy_ev_per_atom": -1.864, "bulk_modulus_gpa": 81.775, "shear_modulus_gpa": 34.982, "failures": [], "structure_from_the_learned_potential": {"cubic_cell_side_angstrom": 10.847, "positions_angstrom": {"In": [[4.381, 9.013, 6.354], [10.491, 4.713, 6.737], [2.403, 6.764, 5.53], [7.747, 9.523, 8.077], [9.98, 7.294, 4.709], [9.933, 10.308, 2.596], [7.444, 5.158, 4.171], [8.109, 2.35, 7.938], [9.629, 0.064, 5.894], [2.266, 10.779, 5.108], [0.065, 7.76, 8.141], [1.993, 8.79, 2.542], [4.642, 6.693, 3.244], [9.946, 3.166, 4.231], [5.74, 1.289, 6.047], [1.145, 1.802, 7.893], [7.39, 1.458, 2.798], [6.638, 10.498, 0.248], [1.562, 1.897, 2.33], [2.723, 7.06, 10.718], [1.544, 5.335, 2.625], [10.617, 4.433, 10.087], [7.229, 9.195, 4.036], [7.53, 4.282, 0.902]], "O": [[2.632, 2.008, 4.165], [0.172, 2.534, 0.079], [8.518, 7.566, 1.78], [9.456, 9.345, 4.438], [5.302, 5.52, 8.59], [6.287, 0.348, 4.244], [8.518, 3.703, 9.56], [10.305, 10.839, 0.503], [3.444, 9.688, 3.678], [1.85, 6.983, 8.86], [7.989, 0.54, 9.721], [0.416, 3.562, 2.638], [0.079, 8.45, 1.739], [9.559, 5.2, 4.629], [9.409, 5.319, 0.798], [7.894, 3.487, 3.004], [9.688, 9.222, 7.361], [0.683, 0.734, 6.167], [3.012, 3.476, 1.611], [5.679, 0.873, 1.589], [4.65, 10.529, 9.967], [7.926, 10.283, 2.121], [3.435, 2.105, 9.906], [4.042, 0.175, 6.275], [7.077, 6.114, 10.558], [9.336, 1.184, 3.922], [3.074, 5.073, 4.057], [7.339, 7.211, 8.091], [6.528, 9.047, 6.209], [7.813, 0.506, 6.856], [4.658, 8.124, 8.242], [0.374, 6.683, 6.336], [4.568, 7.203, 5.236], [4.829, 7.331, 10.844], [10.059, 1.453, 8.715], [9.381, 2.994, 6.362], [5.655, 3.526, 0.295], [2.848, 2.507, 6.876], [4.797, 3.199, 5.209], [3.219, 4.933, 10.132], [6.096, 2.613, 7.576], [0.837, 6.09, 0.626], [2.986, 6.922, 1.981], [6.848, 8.858, 9.876], [6.258, 5.64, 2.45], [1.066, 3.846, 5.358], [1.059, 7.125, 3.779], [5.758, 8.521, 2.603], [6.815, 5.18, 6.111], [1.87, 0.168, 9.04], [2.795, 0.762, 1.146], [8.425, 2.134, 0.903], [0.945, 3.856, 8.411], [3.228, 5.069, 6.618], [2.28, 8.797, 6.097], [9.966, 5.807, 8.51], [2.449, 9.152, 0.273], [7.847, 7.249, 4.55], [1.042, 10.767, 3.098], [9.791, 7.93, 10.094]], "W": [[5.752, 7.12, 9.246], [9.588, 1.381, 10.546], [9.954, 7.175, 0.817], [3.902, 3.465, 0.067], [2.977, 10.772, 10.421], [2.951, 3.432, 5.341]], "Zn": [[5.349, 4.325, 6.971], [8.116, 5.586, 8.95], [2.413, 5.179, 8.306], [6.614, 7.295, 1.283], [4.88, 10.508, 2.817], [6.666, 7.072, 6.198]]}}, "structure_relaxed_by_dft": {"cubic_cell_side_angstrom": 10.811, "positions_angstrom": {"In": [[4.344, 8.98, 6.368], [10.453, 4.695, 6.714], [2.383, 6.74, 5.515], [7.71, 9.5, 8.055], [9.933, 7.273, 4.687], [9.892, 10.261, 2.573], [7.401, 5.132, 4.189], [8.07, 2.352, 7.906], [9.597, 0.082, 5.879], [2.246, 10.745, 5.07], [0.066, 7.752, 8.121], [1.995, 8.761, 2.519], [4.639, 6.696, 3.236], [9.902, 3.16, 4.202], [5.699, 1.288, 6.042], [1.18, 1.792, 7.867], [7.365, 1.456, 2.802], [6.619, 10.471, 0.268], [1.535, 1.888, 2.284], [2.728, 7.043, 10.668], [1.554, 5.313, 2.6], [10.601, 4.418, 10.067], [7.184, 9.169, 4.053], [7.508, 4.264, 0.912]], "O": [[2.625, 1.994, 4.12], [0.197, 2.507, 0.092], [8.499, 7.528, 1.827], [9.421, 9.316, 4.426], [5.29, 5.499, 8.583], [6.256, 0.355, 4.238], [8.512, 3.661, 9.548], [10.263, 10.788, 0.469], [3.437, 9.641, 3.672], [1.861, 6.98, 8.804], [7.949, 0.536, 9.676], [0.413, 3.56, 2.626], [0.088, 8.428, 1.72], [9.525, 5.191, 4.61], [9.391, 5.277, 0.828], [7.873, 3.477, 3.016], [9.655, 9.216, 7.353], [0.683, 0.764, 6.128], [3.005, 3.482, 1.596], [5.655, 0.908, 1.586], [4.671, 10.527, 9.907], [7.886, 10.238, 2.11], [3.357, 2.083, 9.843], [4.004, 0.173, 6.255], [7.088, 6.084, 10.524], [9.31, 1.174, 3.898], [3.095, 5.05, 4.032], [7.318, 7.201, 8.065], [6.487, 9.048, 6.219], [7.777, 0.518, 6.827], [4.632, 8.107, 8.258], [0.36, 6.668, 6.319], [4.57, 7.178, 5.241], [4.834, 7.277, 0.035], [10.034, 1.46, 8.667], [9.336, 2.982, 6.323], [5.636, 3.511, 0.263], [2.878, 2.512, 6.841], [4.814, 3.186, 5.159], [3.196, 4.915, 10.081], [6.044, 2.594, 7.597], [0.839, 6.076, 0.606], [2.983, 6.89, 1.972], [6.831, 8.818, 9.877], [6.241, 5.608, 2.449], [1.079, 3.853, 5.333], [1.053, 7.089, 3.761], [5.733, 8.504, 2.6], [6.824, 5.127, 6.143], [1.862, 0.122, 8.98], [2.811, 0.756, 1.144], [8.391, 2.118, 0.914], [0.942, 3.833, 8.377], [3.251, 5.063, 6.586], [2.246, 8.77, 6.079], [9.938, 5.779, 8.488], [2.481, 9.128, 0.276], [7.792, 7.223, 4.565], [1.036, 10.731, 3.071], [9.723, 7.902, 10.062]], "W": [[5.754, 7.1, 9.242], [9.548, 1.38, 10.491], [9.912, 7.14, 0.822], [3.882, 3.443, 0.042], [2.99, 10.752, 10.362], [2.958, 3.427, 5.287]], "Zn": [[5.308, 4.308, 6.965], [8.083, 5.547, 8.887], [2.397, 5.158, 8.255], [6.605, 7.282, 1.282], [4.843, 10.507, 2.81], [6.599, 7.04, 6.194]]}}, "run_times": ["melt and quench on the learned potential PET-MAD-S 1.6 (with VASP's single points, to correct its pressure), 6 runs (96 to 103 atoms): 2,160 to 5,125 s each on 16 vCPUs (AMD EPYC, Intel Xeon).", "r²SCAN+rVV10 relaxation in VASP, 6 runs (96 to 103 atoms): 1,202 to 12,195 s each on 16 vCPUs (AMD EPYC, Intel Xeon).", "r²SCAN response to a field in VASP, 4 runs (98 to 103 atoms): 1,603 to 2,945 s each on 16 vCPUs (AMD EPYC, Intel Xeon).", "r²SCAN+rVV10 force constants in VASP, 4 runs (98 to 103 atoms): 1,942 to 2,345 s each on 16 vCPUs (AMD EPYC).", "r²SCAN+rVV10 elastic constants in VASP, 6 runs (96 to 103 atoms): 2,395 to 3,763 s each on 16 vCPUs (AMD EPYC, Intel Xeon).", "HSE06 levels in VASP, 4 runs (98 to 103 atoms): 354 to 493 s each on 16 vCPUs (AMD EPYC, Intel Xeon).", "r²SCAN optical spectrum in VASP, 4 runs (98 to 103 atoms): 950 to 2,648 s each on 16 vCPUs (AMD EPYC, Intel Xeon)."]}